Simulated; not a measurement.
{"molecule": "EtOH", "what": "The cross section and rate for the ionisation of ethanol by electrons, with its polarisability, in the gas", "formula": "C2H6O", "smiles": "CCO", "about": "Each species is calculated as one molecule in vacuum, in its lowest form found. Molecules are chosen to fill series, and some have never been made.", "series": ["The ions of the hydroxyl compounds ROH, in the gas"], "method": {"structure": "The lowest form found of the neutral, a singlet, from starts that the learned potential OrbMol-v2 proposed. It was relaxed in ωB97X-D3(BJ), in PySCF.", "cross_section": "The binary-encounter-Bethe (BEB) model of Kim and Rudd (Phys. Rev. A 50, 3954), a formula with no fitted constant, on the binding and kinetic energies of Hartree–Fock orbitals from PySCF 2.15.1. Those are in def2-TZVP. The level with the largest share (98%) of the orbital that ωB97X-D3(BJ)'s ion lacks is moved to ωB97M-V's vertical ionisation energy, as is any that lies above that, and the others keep Hartree–Fock's energies, which are often too deep. The rates depend strongly on those levels, so they're rougher than the peak. It's the total over all the ions that a collision gives, but leaves out excitation followed by autoionisation. Orbitals of like energies are listed together.", "on_G₀W₀'s_levels": "The same sum, on ωB97X-D3(BJ)'s orbitals in that basis, with their binding energies from PySCF's G₀W₀ (density-fitted, by analytic continuation), and with no level moved. Each estimates a band of the photoelectron spectrum, without spin–orbit coupling, though beyond about 20 eV a real band often breaks up into satellites. Levels that DFT puts deeper than 40 eV only keep DFT's energies, and are marked so. A level's make-up is Löwdin's, in the free atoms' orbitals.", "dipole_and_polarisability": "ωB97M-V without its VV10 term, in PySCF, with all electrons in x2c-TZVPPall and diffuse functions. The polarisability is the electronic part alone, from the dipole in small static fields."}, "checks_against_measurements": ["On 13 measured peak cross sections of main-group molecules (etchants, CO2 and halides of Si, Ga, Ge and Sn), BEB on Hartree–Fock's levels is off by a mean of 1.54 Å² (20.6%), and it misses the limits that were set beforehand (20% in values, 50% in their differences, and 85% of those with the right sign). Its mean signed error is -9.8%, and its largest is 3.71 Å². Its differences between related molecules are 38% off, and 10 of the 11 that are clearly not zero have the right sign. On those 13, BEB on G₀W₀'s levels is off by 22.7%, and misses the limits too. On 7 more (alcohols, oxides of nitrogen and C2H2), which are too few to judge, the two are off by 12.5% and 20.6%, or 16.1% and 19.5% with a rough value for SiMe4.", "The rates, and the cross sections away from the peak, aren't checked.", "On 240 measured photoelectron bands up to 20 eV, of 50 small closed-shell molecules with no metal (matched in order), G₀W₀ is off by a mean of 0.24 eV (1.6%) and at most 1.0 eV, which passes the limit of 3% that was set beforehand. On 58 measured first bands of closed shells, many with heavy atoms, G₀W₀ is off by a mean of 0.15 eV (1.3%) and at most 0.5 eV, which passes the limit of 3% that was set beforehand. Radicals' aren't checked.", "On 16 measured polarisabilities (of hydrides, halides, three metallocenes and OsO4), ωB97M-V is off by a mean of 0.31 Å³ (3.6%), which passes the limit of 6% that was set beforehand, as do its trends. Its mean signed error is -2.2%, and its largest is 0.93 Å³. Its differences between related molecules are 11% off, and 23 of the 23 that are clearly not zero have the right sign."], "vertical_ionisation_energy_eV": {"ωB97M-V": 10.61, "PBE0-D3(BJ)": 10.46, "r²SCAN-D4": 10.29, "B2GP-PLYP-D3(BJ)": 10.77, "CCSD(T)": 10.83}, "Hartree–Fock_orbitals_[binding_eV,kinetic_eV,electrons]": [[12.0, 49.6, 2, "moved to the ionisation energy"], [13.3, 43.4, 2], [14.4, 34.5, 4], [15.5, 47.2, 2], [17.5, 30.3, 2], [19.0, 42.9, 2], [22.7, 38.8, 2], [27.5, 38.9, 2], [36.9, 68.7, 2], [305.9, 435.9, 4], [559.2, 794.4, 2]], "BEB_cross_section_Å²": {"12 eV": 0.122, "15 eV": 0.547, "20 eV": 1.96, "30 eV": 4.37, "50 eV": 6.59, "70 eV": 7.22, "100 eV": 7.21, "200 eV": 5.91, "500 eV": 3.55, "1000 eV": 2.17}, "its_peak": {"eV": 83, "Å²": 7.29}, "BEB_rate_coefficient_for_Maxwellian_electrons_m³_per_s": {"kT = 2 eV": {"value": 8.9e-17, "with_the_methods'_highest_and_lowest_ionisation_energies": [8.1e-17, 1e-16]}, "kT = 3 eV": {"value": 8.9e-16, "with_the_methods'_highest_and_lowest_ionisation_energies": [8.4e-16, 9.6e-16]}, "kT = 5 eV": {"value": 7e-15, "with_the_methods'_highest_and_lowest_ionisation_energies": [6.8e-15, 7.3e-15]}, "kT = 10 eV": {"value": 4.2e-14, "with_the_methods'_highest_and_lowest_ionisation_energies": [4.2e-14, 4.3e-14]}}, "on_G₀W₀'s_levels": {"G₀W₀_levels_[binding_eV,kinetic_eV,electrons,make-up]": [[10.9, 55.5, 2, "71% O 2p"], [12.5, 49.2, 2, "40% O 2p, 34% C 2p"], [13.5, 33.3, 2, "48% C 2p, 35% H 1s"], [13.9, 33.8, 2, "52% C 2p, 34% H 1s"], [14.4, 44.9, 2, "48% C 2p, 36% O 2p"], [16.4, 28.2, 2, "59% C 2p, 25% H 1s"], [17.9, 42.6, 2, "44% O 2p, 30% C 2p"], [20.7, 40.2, 2, "34% H 1s, 34% C 2s"], [24.4, 40.1, 2, "52% C 2s, 27% H 1s"], [31.9, 68.7, 2, "63% O 2s"], [279.9, 435.5, 4, "99% C 1s", "DFT's"], [522.7, 793.8, 2, "100% O 1s", "DFT's"]], "BEB_cross_section_Å²": {"12 eV": 0.0812, "15 eV": 0.651, "20 eV": 2.27, "30 eV": 4.89, "50 eV": 7.23, "70 eV": 7.85, "100 eV": 7.8, "200 eV": 6.35, "500 eV": 3.8, "1000 eV": 2.32}, "its_peak": {"eV": 81, "Å²": 7.91}, "BEB_rate_coefficient_for_Maxwellian_electrons_m³_per_s": {"kT = 2 eV": 9.3e-17, "kT = 3 eV": 9.9e-16, "kT = 5 eV": 7.9e-15, "kT = 10 eV": 4.8e-14}, "agreement": "Its first level, at 10.92 eV, is 3% above ωB97M-V's vertical ionisation energy. Its peak is 8% above that on Hartree–Fock's levels, and its rate at kT = 3 eV is 11% above theirs."}, "in_ωB97M-V": {"dipole_moment_D": 1.59, "mean_polarisability_Å³": 4.98}, "atoms_in_ωB97X-D3(BJ)_Å": "C 0.000 0.000 0.000; C 1.475 0.301 0.163; O 2.203 -0.882 -0.151; H -0.298 -0.809 0.670; H -0.213 -0.307 -1.026; H -0.599 0.885 0.232; H 1.769 1.122 -0.506; H 1.684 0.618 1.194; H 3.141 -0.701 -0.050", "run_times": ["ωB97X-D3(BJ) relaxations of a neutral species, with its vibrations, and its single points in four functionals and with spin–orbit coupling, and its ions at that structure, its Hartree–Fock orbitals and its dipole in small fields, in PySCF (9 atoms): 146 s on 4 vCPUs (AMD EPYC).", "ωB97X-D3(BJ) single points of a neutral and its cation, with the neutral's Hartree–Fock orbitals and G0W0 levels, in PySCF (9 atoms): 18 s on 4 vCPUs (AMD EPYC)."]}